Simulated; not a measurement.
{"formula": "K2RaU2O7", "space_group": "I4/mmm", "property": "relaxed structure and formation energy", "method": {"name": "r²SCAN+U (U = 1 eV on uranium)", "program": "dft", "known_error": "On oxides and halides of Ce and uranium in our tests, it missed measured formation enthalpies by 0.04 eV per atom on average."}, "notes": ["DFT took every step of the relaxation. No distortion of lower symmetry was looked for, except any that an order of spins or orbitals brings, so the crystal may be unstable against one.", "The values with spin–orbit coupling rest on a further run, with no atom moved and the spins started along c. All the others leave it out.", "The hull is built from a list of measured and predicted phases of these elements, in the same method. Most of those were relaxed by a learned potential and then loosely by DFT, which in a few left the potential's cell as it was.", "The energies of the metals with a U, and of O₂, F₂ and Cl₂, each have a shift that is fitted to measured formation enthalpies.", "A label such as O1 counts that element's sites, in the structure's order.", "The formation energy is relative to bcc K, bcc Ra, uranium's fitted energy and O₂'s fitted energy.", "Our list of phases has no other structure of this formula, so none was compared.", "Nearly all the compounds of Ra from which the hull is built are copies of like elements' compounds, so a missing competing phase is likelier than usual.", "The moments on uranium are the spins alone, without the orbital moment, which opposes the spin and is usually as large or larger. The real moments on uranium, and their order, may be quite different, or they may vanish.", "Radium and uranium have no stable isotopes, so this crystal is radioactive.", "Its gap is called direct or indirect in the zone of the magnetic cell, which is twice as large as the crystal's primitive cell and folds its bands.", "The formation energy isn't corrected for spin–orbit coupling.", "In our tests on UO₂, CeO₂ and CeF₃, the gap in r²SCAN+U was about 1 to 3 eV too narrow (against the measured gaps in Chen and Kaltsoyannis, J. Phys. Chem. C 126, 11426, 2022; Lukens et al., Chemical Science, 2023; and Itoh et al., Journal of Luminescence, 2009).", "With spin–orbit coupling a gap in r²SCAN+U is usually too narrow, so it needn't be nearer the real one than the gap without.", "r²SCAN+U can choose the wrong magnetic order, or give one to a crystal that really has none."], "caution": "Some of these results are doubtful; see the notes after them.", "structure": {"cell": {"a": 4.393, "c": 22.238}, "sites": [["K", "4e", 0, 0, 0.1929], ["Ra", "2a", 0, 0, 0], ["U", "4e", 0, 0, 0.3998], ["O", "2b", 0, 0, 0.5], ["O", "4e", 0, 0, 0.3113], ["O", "8g", 0, 0.5, 0.0922]], "relaxed_in": "r²SCAN+U (U = 1 eV on uranium)", "before_relaxation": {"source": "a guess, made by putting other elements into another crystal's structure, with its cell estimated from like compounds, by learned potentials and a fit to DFT's volumes", "space_group": "I4/mmm", "cell": {"a": 4.375, "c": 22.363}, "sites": [["K", "4e", 0, 0, 0.1935], ["Ra", "2a", 0, 0, 0], ["U", "4e", 0, 0, 0.4009], ["O", "2b", 0, 0, 0.5], ["O", "4e", 0, 0, 0.3119], ["O", "8g", 0, 0.5, 0.0894]]}}, "values": {"formation_energy_eV_per_atom": -3.138, "energy_above_hull_meV_per_atom": 0, "band_gap_eV": 2.45, "gap_is_direct": false, "least_direct_gap_eV": 2.47, "density_g_per_cm3": 6.9, "volume_Å3_per_atom": 17.88, "magnetic_order": "antiferromagnetic", "kind_of_order_is_decided_in_this_method": true, "net_moment_μB_per_formula_unit": 0.0, "band_gap_with_spin_orbit_eV": 2.01, "dimensions_of_bonding": 3, "is_polar": false, "nearest_neighbours_Å": {"U–O": 1.97, "K–O": 2.63, "Ra–O": 3.0}, "neighbours": {"K": "9 O (1 at 2.63, 4 at 3.11 and 4 at 3.14 Å)", "Ra": "12 O (8 at 3.00 and 4 at 3.11 Å) [RaO₁₂ cuboctahedron]", "U": "6 O (1 at 1.97, 4 at 2.20 and 1 at 2.23 Å) [UO₆ octahedron, uneven bonds, angles 85 to 95°]", "O1": "2 U at 2.23 Å (180° apart) and 4 Ra at 3.11 Å", "O2": "1 U at 1.97 Å and 5 K (1 at 2.63 and 4 at 3.11 Å)", "O3": "2 U at 2.20 Å (171° apart), 2 Ra at 3.00 Å and 2 K at 3.14 Å"}, "shortest_distances_of_other_pairs_Å": {"K–U": 3.73, "Ra–U": 3.82}, "lowest_mixture_of_other_formulas": [{"formula": "KRaUO4", "space_group": "I4mm", "share_of_atoms": 0.583, "formation_energy_eV_per_atom": -3.104, "structure_is_by_analogy": true}, {"formula": "KUO3", "space_group": "Pm-3m", "share_of_atoms": 0.417, "formation_energy_eV_per_atom": -3.177, "structure_is_from": "the Materials Project"}], "energy_above_that_mixture_meV_per_atom": -3}, "notes_on_the_results": {"notes": ["Through its 12 O, Ra shares faces with 4 Ra and 8 U, and corners with 4 Ra. Through its 6 O, U shares faces with 4 Ra, and corners with 5 U (U–O–U 171 to 180°). That count leaves out K.", "The relaxed crystal is itself among the listed phases, one built by analogy with a form of K₂BaU₂O₇.", "Occupations of the f shells' natural orbitals, out of 1 for each spin, with U = 1 eV on uranium: U, majority 1.00, 0.30, 0.20 × 2, 0.09 × 2, 0.07 and minority 0.22, 0.15 × 2, 0.09 × 2, 0.07, 0.00. These 5f orbitals are found without spin–orbit coupling, which would mix them, so the real states are combinations of them.", "The electrons with a U may settle in several states, and this is the lowest that a search found in this cell."]}, "run_times": {"relaxation_and_ground_state": ["r²SCAN+U single point, 15 runs: from 21 s (12 atoms, 49 k-points, light settings) to 89 s (12 atoms, 200 k-points, spin-polarised) on 4 vCPUs (Intel Xeon), summing to 13 min.", "r²SCAN+U single point, 3 runs (24 atoms, spin-polarised): from 21 s (36 k-points, light settings) to 66 s (100 k-points) on 16 vCPUs (Intel Xeon), summing to 2.0 min.", "r²SCAN+U search for the lowest filling of the orbitals, 2 runs (spin-polarised, light settings): 19 s (12 atoms, 25 k-points) and 28 s (24 atoms, 9 k-points) on 4 vCPUs (Intel Xeon).", "r²SCAN+U relaxation (12 atoms, 49 k-points, spin-polarised, 8 steps): 2.4 min on 4 vCPUs (Intel Xeon).", "r²SCAN+U single point with band energies, 3 runs (24 atoms, spin-polarised): from 27 s (24 k-points, bands at 11 k-points) to 40 s (100 k-points, bands at 25 k-points) on 16 vCPUs (AMD EPYC), summing to 99 s.", "r²SCAN+U+SOC single point with band energies, 2 runs (24 atoms, 24 k-points): 6.5 min (bands at 11 k-points) and 53 min (with a search for the band edges over many further k-points) on 16 vCPUs (Intel Xeon).", "Together these used 18 vCPU-hours."]}}